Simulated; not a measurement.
{"material": "amorphous Be₀.₇La₀.₃O₁.₁₅ on 4H-SiC", "family": "amorphous insulators on GaN and silicon carbide", "design": {"channel": "4H-SiC", "host": "Be", "guest": "La", "share": 0.3, "nitrogen": 0}, "what": "one periodic stack of amorphous Be₀.₇La₀.₃O₁.₁₅ and 4H-SiC(0001), with two interfaces", "formula": "Be37La16C120H24O73Si120", "method": "Quenched from the melt with the learned potential PET-MAD, and partly relaxed in r²SCAN with the channel's inner planes held. The barriers use this stack's line-up, HSE06 edges for the channel, and dielectric-dependent PBE0 edges for the vibrating glass. The channel is two mirrored halves, whose backs are capped with hydrogen and face each other across a gap.", "check_against_measurements": {"summary": "Barriers for holes were compared with 18 photoemission values from three groups, mostly of simple oxides on GaN. A change of insulator within one group's values was 0.63 eV off, against 1.03 eV for predicting no change, but among the metal oxides alone it was hardly better than predicting no change. Barriers for electrons failed the same check (1.6 eV off, no better than no change), and oxynitrides, the interface's own dipole and the other properties are unchecked.", "properties": {"barrier for holes": {"bar": "missed, with an error in a change of 0.63 eV, where 0.5 was allowed and predicting no change gives 1.03", "least_change_taken_as_resolved": "0.65 eV"}}, "failed": {"barrier for electrons": "an error in a change of 1.63 eV, against a bar of 0.50 and 1.60 for predicting no change"}}, "known_limit": "Against 12 measured cases on GaN and SiC, ten of this method's conduction edges were within about 0.8 eV, as often high as low. MgO's was about 3 eV too low, and that of an oxide of Al and Ti 1.5 eV too high. So a change in the barrier for electrons between insulators was no better than predicting none.", "caveats": ["By our own rule, a cell is partly crystallised if its cations' strongest Bragg peak is over half a perfect crystal's. Glassy ones have 0.15 to 0.4 of it, and some lie between.", "The hybrid's gaps of these glasses can miss those of real films by about 2 eV either way. Silica's is 9.9 eV against a measured 8.9 (Afanas'ev and Stesmans, 2000), and MgO's barriers on GaN are 2.3 eV for holes and 0.1 for electrons, against a measured 1.2 and 2.8 (Supardan and colleagues, 2019)."], "quench_ps": 13.8, "partly_crystallised": false, "strongest_bragg_peak_of_the_cations": 0.148, "barriers_ev": {"electrons": 1.269, "holes": 2.172}, "r2scan_gap_at_one_k_point_ev": 2.482, "largest_force_left_ev_angstrom": 0.055, "structure_from_learned_potential": {"lattice_angstrom": [[9.228, 5.328, 0.0], [-9.228, 5.328, 0.0], [0.0, 0.0, 44.852]], "sites_fractional": [["Si", 0.0036, 0.5037, 0.6104], ["Si", 0.1666, 0.8379, 0.6101], ["Si", 0.0033, 0.0017, 0.609], ["Si", 0.1704, 0.3388, 0.6099], ["Si", 0.3398, 0.6653, 0.6098], ["Si", 0.3315, 0.1633, 0.6115], ["Si", 0.4978, 0.4957, 0.61], ["Si", 0.6775, 0.8353, 0.6115], ["Si", 0.4972, 0.9919, 0.6115], ["Si", 0.6594, 0.33, 0.6129], ["Si", 0.8347, 0.6659, 0.6106], ["Si", 0.8366, 0.1658, 0.6112], ["C", 0.1719, 0.6708, 0.5974], ["C", 0.3358, 0.0003, 0.5966], ["C", 0.1691, 0.1697, 0.5969], ["C", 0.336, 0.5005, 0.5954], ["C", 0.507, 0.8324, 0.5973], ["C", 0.4974, 0.3302, 0.5967], ["C", 0.6667, 0.6644, 0.5975], ["C", 0.8365, 0.0015, 0.596], ["C", 0.6661, 0.1647, 0.5994], ["C", 0.8318, 0.497, 0.5982], ["C", 0.9991, 0.8327, 0.5957], ["C", 0.0007, 0.3344, 0.5969], ["Si", 0.1677, 0.6677, 0.5549], ["Si", 0.334, 0.0002, 0.5548], ["Si", 0.1674, 0.1675, 0.5547], ["Si", 0.3338, 0.5, 0.5541], ["Si", 0.5015, 0.8333, 0.5549], ["Si", 0.4993, 0.3324, 0.5548], ["Si", 0.6665, 0.6664, 0.555], ["Si", 0.8335, 0.0002, 0.5544], ["Si", 0.6663, 0.1664, 0.5557], ["Si", 0.8325, 0.4991, 0.5553], ["Si", 0.9996, 0.833, 0.5543], ["Si", 0.9998, 0.3332, 0.5548], ["C", 0.1667, 0.5, 0.5409], ["C", 0.3333, 0.8333, 0.5409], ["C", 0.1667, 1.0, 0.5409], ["C", 0.3333, 0.3333, 0.5409], ["C", 0.5, 0.6667, 0.5409], ["C", 0.5, 0.1667, 0.5409], ["C", 0.6667, 0.5, 0.5409], ["C", 0.8333, 0.8333, 0.5409], ["C", 0.6667, 1.0, 0.5409], ["C", 0.8333, 0.3333, 0.5409], ["C", 0.0, 0.6667, 0.5409], ["C", 0.0, 0.1667, 0.5409], ["Si", 0.1667, 0.5, 0.4987], ["Si", 0.3333, 0.8333, 0.4987], ["Si", 0.1667, 1.0, 0.4987], ["Si", 0.3333, 0.3333, 0.4987], ["Si", 0.5, 0.6667, 0.4987], ["Si", 0.5, 0.1667, 0.4987], ["Si", 0.6667, 0.5, 0.4987], ["Si", 0.8333, 0.8333, 0.4987], ["Si", 0.6667, 1.0, 0.4987], ["Si", 0.8333, 0.3333, 0.4987], ["Si", 0.0, 0.6667, 0.4987], ["Si", 0.0, 0.1667, 0.4987], ["C", 0.1667, 0.6667, 0.4847], ["C", 0.3333, 0.0, 0.4847], ["C", 0.1667, 0.1667, 0.4847], ["C", 0.3333, 0.5, 0.4847], ["C", 0.5, 0.8333, 0.4847], ["C", 0.5, 0.3333, 0.4847], ["C", 0.6667, 0.6667, 0.4847], ["C", 0.8333, 0.0, 0.4847], ["C", 0.6667, 0.1667, 0.4847], ["C", 0.8333, 0.5, 0.4847], ["C", 0.0, 0.8333, 0.4847], ["C", 0.0, 0.3333, 0.4847], ["Si", 0.1667, 0.6667, 0.4426], ["Si", 0.3333, 0.0, 0.4426], ["Si", 0.1667, 0.1667, 0.4426], ["Si", 0.3333, 0.5, 0.4426], ["Si", 0.5, 0.8333, 0.4426], ["Si", 0.5, 0.3333, 0.4426], ["Si", 0.6667, 0.6667, 0.4426], ["Si", 0.8333, 0.0, 0.4426], ["Si", 0.6667, 0.1667, 0.4426], ["Si", 0.8333, 0.5, 0.4426], ["Si", 0.0, 0.8333, 0.4426], ["Si", 0.0, 0.3333, 0.4426], ["C", 1.0, 0.5, 0.4287], ["C", 0.1667, 0.8333, 0.4287], ["C", 0.0, 0.0, 0.4287], ["C", 0.1667, 0.3333, 0.4287], ["C", 0.3333, 0.6667, 0.4287], ["C", 0.3333, 0.1667, 0.4287], ["C", 0.5, 0.5, 0.4287], ["C", 0.6667, 0.8333, 0.4287], ["C", 0.5, 1.0, 0.4287], ["C", 0.6667, 0.3333, 0.4287], ["C", 0.8333, 0.6667, 0.4287], ["C", 0.8333, 0.1667, 0.4287], ["Si", 1.0, 0.5, 0.3864], ["Si", 0.1667, 0.8333, 0.3864], ["Si", 0.0, 0.0, 0.3864], ["Si", 0.1667, 0.3333, 0.3864], ["Si", 0.3333, 0.6667, 0.3864], ["Si", 0.3333, 0.1667, 0.3864], ["Si", 0.5, 0.5, 0.3864], ["Si", 0.6667, 0.8333, 0.3864], ["Si", 0.5, 1.0, 0.3864], ["Si", 0.6667, 0.3333, 0.3864], ["Si", 0.8333, 0.6667, 0.3864], ["Si", 0.8333, 0.1667, 0.3864], ["C", 0.1667, 0.6667, 0.3724], ["C", 0.3333, 0.0, 0.3724], ["C", 0.1667, 0.1667, 0.3724], ["C", 0.3333, 0.5, 0.3724], ["C", 0.5, 0.8333, 0.3724], ["C", 0.5, 0.3333, 0.3724], ["C", 0.6667, 0.6667, 0.3724], ["C", 0.8333, 0.0, 0.3724], ["C", 0.6667, 0.1667, 0.3724], ["C", 0.8333, 0.5, 0.3724], ["C", 0.0, 0.8333, 0.3724], ["C", 0.0, 0.3333, 0.3724], ["H", 0.1667, 0.6667, 0.3485], ["H", 0.3333, 0.0, 0.3485], ["H", 0.1667, 0.1667, 0.3485], ["H", 0.3333, 0.5, 0.3485], ["H", 0.5, 0.8333, 0.3485], ["H", 0.5, 0.3333, 0.3485], ["H", 0.6667, 0.6667, 0.3485], ["H", 0.8333, 0.0, 0.3485], ["H", 0.6667, 0.1667, 0.3485], ["H", 0.8333, 0.5, 0.3485], ["H", 0.0, 0.8333, 0.3485], ["H", 0.0, 0.3333, 0.3485], ["Si", 0.0054, 0.5065, 0.9992], ["Si", 0.1703, 0.8348, 0.0001], ["Si", 0.0005, 0.0025, 0.0002], ["Si", 0.1646, 0.3314, 0.9983], ["Si", 0.3333, 0.6674, 0.0013], ["Si", 0.3329, 0.1624, 0.0021], ["Si", 0.4966, 0.498, 0.9985], ["Si", 0.6669, 0.8329, 0.9969], ["Si", 0.497, 0.9985, 0.0007], ["Si", 0.6686, 0.3364, 0.9982], ["Si", 0.8322, 0.6649, 0.0005], ["Si", 0.8354, 0.1689, 0.9988], ["C", 0.1677, 0.6693, 0.015], ["C", 0.3328, 0.9979, 0.0158], ["C", 0.1671, 0.168, 0.0141], ["C", 0.331, 0.4977, 0.0132], ["C", 0.5028, 0.834, 0.0135], ["C", 0.501, 0.3336, 0.0133], ["C", 0.6646, 0.666, 0.0129], ["C", 0.832, 0.0001, 0.0131], ["C", 0.6673, 0.1681, 0.0123], ["C", 0.835, 0.4997, 0.0136], ["C", 0.0009, 0.8343, 0.0128], ["C", 0.001, 0.3358, 0.0129], ["Si", 0.1666, 0.6671, 0.0565], ["Si", 0.333, 0.9991, 0.057], ["Si", 0.1665, 0.1673, 0.0562], ["Si", 0.3326, 0.499, 0.0558], ["Si", 0.5011, 0.8336, 0.0559], ["Si", 0.5008, 0.334, 0.0558], ["Si", 0.6659, 0.6667, 0.0555], ["Si", 0.8325, 0.9997, 0.0556], ["Si", 0.6671, 0.1673, 0.0555], ["Si", 0.8335, 0.4996, 0.0559], ["Si", 0.0003, 0.8336, 0.0558], ["Si", 0.0004, 0.3339, 0.0556], ["C", 0.1667, 0.5, 0.07], ["C", 0.3333, 0.8333, 0.07], ["C", 0.1667, 1.0, 0.07], ["C", 0.3333, 0.3333, 0.07], ["C", 0.5, 0.6667, 0.07], ["C", 0.5, 0.1667, 0.07], ["C", 0.6667, 0.5, 0.07], ["C", 0.8333, 0.8333, 0.07], ["C", 0.6667, 1.0, 0.07], ["C", 0.8333, 0.3333, 0.07], ["C", 0.0, 0.6667, 0.07], ["C", 0.0, 0.1667, 0.07], ["Si", 0.1667, 0.5, 0.1123], ["Si", 0.3333, 0.8333, 0.1123], ["Si", 0.1667, 1.0, 0.1123], ["Si", 0.3333, 0.3333, 0.1123], ["Si", 0.5, 0.6667, 0.1123], ["Si", 0.5, 0.1667, 0.1123], ["Si", 0.6667, 0.5, 0.1123], ["Si", 0.8333, 0.8333, 0.1123], ["Si", 0.6667, 1.0, 0.1123], ["Si", 0.8333, 0.3333, 0.1123], ["Si", 0.0, 0.6667, 0.1123], ["Si", 0.0, 0.1667, 0.1123], ["C", 0.1667, 0.6667, 0.1263], ["C", 0.3333, 0.0, 0.1263], ["C", 0.1667, 0.1667, 0.1263], ["C", 0.3333, 0.5, 0.1263], ["C", 0.5, 0.8333, 0.1263], ["C", 0.5, 0.3333, 0.1263], ["C", 0.6667, 0.6667, 0.1263], ["C", 0.8333, 0.0, 0.1263], ["C", 0.6667, 0.1667, 0.1263], ["C", 0.8333, 0.5, 0.1263], ["C", 0.0, 0.8333, 0.1263], ["C", 0.0, 0.3333, 0.1263], ["Si", 0.1667, 0.6667, 0.1684], ["Si", 0.3333, 0.0, 0.1684], ["Si", 0.1667, 0.1667, 0.1684], ["Si", 0.3333, 0.5, 0.1684], ["Si", 0.5, 0.8333, 0.1684], ["Si", 0.5, 0.3333, 0.1684], ["Si", 0.6667, 0.6667, 0.1684], ["Si", 0.8333, 0.0, 0.1684], ["Si", 0.6667, 0.1667, 0.1684], ["Si", 0.8333, 0.5, 0.1684], ["Si", 0.0, 0.8333, 0.1684], ["Si", 0.0, 0.3333, 0.1684], ["C", 1.0, 0.5, 0.1823], ["C", 0.1667, 0.8333, 0.1823], ["C", 0.0, 0.0, 0.1823], ["C", 0.1667, 0.3333, 0.1823], ["C", 0.3333, 0.6667, 0.1823], ["C", 0.3333, 0.1667, 0.1823], ["C", 0.5, 0.5, 0.1823], ["C", 0.6667, 0.8333, 0.1823], ["C", 0.5, 1.0, 0.1823], ["C", 0.6667, 0.3333, 0.1823], ["C", 0.8333, 0.6667, 0.1823], ["C", 0.8333, 0.1667, 0.1823], ["Si", 1.0, 0.5, 0.2245], ["Si", 0.1667, 0.8333, 0.2245], ["Si", 0.0, 0.0, 0.2245], ["Si", 0.1667, 0.3333, 0.2245], ["Si", 0.3333, 0.6667, 0.2245], ["Si", 0.3333, 0.1667, 0.2245], ["Si", 0.5, 0.5, 0.2245], ["Si", 0.6667, 0.8333, 0.2245], ["Si", 0.5, 1.0, 0.2245], ["Si", 0.6667, 0.3333, 0.2245], ["Si", 0.8333, 0.6667, 0.2245], ["Si", 0.8333, 0.1667, 0.2245], ["C", 0.1667, 0.6667, 0.2386], ["C", 0.3333, 0.0, 0.2386], ["C", 0.1667, 0.1667, 0.2386], ["C", 0.3333, 0.5, 0.2386], ["C", 0.5, 0.8333, 0.2386], ["C", 0.5, 0.3333, 0.2386], ["C", 0.6667, 0.6667, 0.2386], ["C", 0.8333, 0.0, 0.2386], ["C", 0.6667, 0.1667, 0.2386], ["C", 0.8333, 0.5, 0.2386], ["C", 0.0, 0.8333, 0.2386], ["C", 0.0, 0.3333, 0.2386], ["H", 0.1667, 0.6667, 0.2625], ["H", 0.3333, 0.0, 0.2625], ["H", 0.1667, 0.1667, 0.2625], ["H", 0.3333, 0.5, 0.2625], ["H", 0.5, 0.8333, 0.2625], ["H", 0.5, 0.3333, 0.2625], ["H", 0.6667, 0.6667, 0.2625], ["H", 0.8333, 0.0, 0.2625], ["H", 0.6667, 0.1667, 0.2625], ["H", 0.8333, 0.5, 0.2625], ["H", 0.0, 0.8333, 0.2625], ["H", 0.0, 0.3333, 0.2625], ["Be", 0.8713, 0.0173, 0.6599], ["O", 0.1173, 0.9655, 0.6954], ["O", 0.0898, 0.5837, 0.782], ["La", 0.0695, 0.1458, 0.8699], ["Be", 0.4126, 0.9756, 0.808], ["O", 0.4654, 0.9546, 0.7336], ["O", 0.296, 0.8938, 0.7845], ["O", 0.8518, 0.1743, 0.9619], ["O", 0.8404, 0.57, 0.7746], ["O", 0.4765, 0.4793, 0.9004], ["La", 0.8765, 0.8339, 0.9264], ["Be", 0.4245, 0.2556, 0.7344], ["O", 0.0038, 0.6561, 0.8277], ["O", 0.9725, 0.1348, 0.915], ["Be", 0.7411, 0.5072, 0.9465], ["O", 0.3494, 0.4876, 0.6966], ["Be", 0.2301, 0.514, 0.8627], ["O", 0.1838, 0.376, 0.6461], ["Be", 0.9324, 0.5489, 0.8006], ["O", 0.4772, 0.998, 0.9645], ["O", 0.0241, 0.9991, 0.7438], ["O", 0.9084, 0.1938, 0.8488], ["La", 0.8158, 0.8788, 0.7768], ["Be", 0.3441, 0.4987, 0.6624], ["O", 0.5782, 0.3087, 0.7494], ["Be", 0.9882, 0.152, 0.9501], ["O", 0.8514, 0.1512, 0.6474], ["La", 0.276, 0.857, 0.884], ["O", 0.4387, 0.9844, 0.8413], ["O", 0.678, 0.3533, 0.9612], ["Be", 0.1891, 0.6851, 0.9515], ["O", 0.9473, 0.5061, 0.7264], ["Be", 0.0299, 0.4264, 0.7183], ["O", 0.6392, 0.8565, 0.7163], ["La", 0.5814, 0.8316, 0.8497], ["Be", 0.9576, 0.3219, 0.8241], ["O", 0.1468, 0.3085, 0.961], ["O", 0.294, 0.7921, 0.6905], ["O", 0.3038, 0.5546, 0.7893], ["Be", 0.1889, 0.7577, 0.7671], ["O", 0.5458, 0.8261, 0.7748], ["O", 0.9534, 0.5287, 0.8802], ["O", 0.6916, 0.7089, 0.8126], ["Be", 0.9703, 0.9668, 0.7084], ["O", 0.2913, 0.6938, 0.7473], ["O", 0.0043, 0.3481, 0.6895], ["Be", 0.2594, 0.4071, 0.7238], ["O", 0.7518, 0.5447, 0.9133], ["O", 0.5482, 0.0851, 0.7876], ["O", 0.3566, 0.6593, 0.6467], ["Be", 0.7555, 0.0276, 0.7154], ["O", 0.8257, 0.6529, 0.9641], ["Be", 0.8704, 0.1982, 0.6838], ["O", 0.02, 0.5119, 0.6466], ["O", 0.5312, 0.901, 0.8972], ["Be", 0.0702, 0.4112, 0.6604], ["O", 0.666, 0.8289, 0.9599], ["Be", 0.1579, 0.0085, 0.6613], ["Be", 0.1875, 0.5366, 0.7612], ["Be", 0.1495, 0.9638, 0.7326], ["O", 0.7274, 0.1537, 0.7018], ["O", 0.6002, 0.5954, 0.7306], ["La", 0.6372, 0.1091, 0.925], ["O", 0.0315, 0.5361, 0.9629], ["Be", 0.581, 0.907, 0.7429], ["La", 0.6128, 0.2555, 0.8409], ["Be", 0.4052, 0.0163, 0.7604], ["O", 0.8319, 0.7867, 0.6978], ["O", 0.689, 0.4916, 0.8602], ["O", 0.1061, 0.4791, 0.8369], ["O", 0.0081, 0.0061, 0.6458], ["Be", 0.336, 0.0032, 0.9509], ["O", 0.8421, 0.3771, 0.8133], ["Be", 0.008, 0.5463, 0.8489], ["La", 0.1827, 0.1997, 0.7821], ["La", 0.771, 0.2909, 0.7595], ["O", 0.0903, 0.7806, 0.7423], ["O", 0.4768, 0.4773, 0.647], ["O", 0.9835, 0.0101, 0.8183], ["La", 0.5695, 0.4878, 0.7805], ["O", 0.322, 0.6696, 0.9653], ["La", 0.4641, 0.6797, 0.9237], ["Be", 0.7812, 0.4594, 0.8869], ["O", 0.1876, 0.3945, 0.8862], ["Be", 0.9601, 0.6205, 0.7505], ["O", 0.3273, 0.1375, 0.9661], ["O", 0.131, 0.407, 0.7398], ["Be", 0.3766, 0.7995, 0.6627], ["O", 0.6964, 0.7392, 0.8856], ["O", 0.4739, 0.9548, 0.6476], ["O", 0.0377, 0.9097, 0.8843], ["Be", 0.3963, 0.7012, 0.773], ["O", 0.3502, 0.3539, 0.7425], ["O", 0.4013, 0.2862, 0.8073], ["Be", 0.6366, 0.9989, 0.7855], ["O", 0.7096, 0.2837, 0.8886], ["O", 0.3147, 0.1475, 0.6481], ["Be", 0.7911, 0.767, 0.6644], ["Be", 0.6807, 0.7386, 0.7142], ["O", 0.4798, 0.3264, 0.6974], ["O", 0.8949, 0.0559, 0.6946], ["Be", 0.6356, 0.5538, 0.8896], ["Be", 0.5078, 0.3601, 0.6637], ["O", 0.2116, 0.6671, 0.9169], ["La", 0.8707, 0.7433, 0.8481], ["O", 0.7339, 0.0027, 0.8109], ["O", 0.8365, 0.6725, 0.6471], ["O", 0.3718, 0.0508, 0.9161], ["La", 0.3418, 0.296, 0.9292], ["O", 0.7232, 0.8515, 0.6479], ["O", 0.4823, 0.4892, 0.9619], ["O", 0.7402, 0.0494, 0.7532], ["O", 0.998, 0.2493, 0.7969], ["O", 0.1566, 0.8591, 0.6458], ["Be", 0.3455, 0.8046, 0.7221], ["Be", 0.473, 0.4645, 0.7133], ["La", 0.0278, 0.7027, 0.6865], ["La", 0.4997, 0.1088, 0.6903], ["O", 0.1918, 0.8385, 0.9627], ["O", 0.3188, 0.0842, 0.7414], ["O", 0.9989, 0.0163, 0.9637], ["Be", 0.8986, 0.1076, 0.8185], ["Be", 0.1776, 0.5505, 0.8072], ["O", 0.3507, 0.6692, 0.8606], ["La", 0.0199, 0.414, 0.917], ["O", 0.6211, 0.3207, 0.6487]]}, "structure_after_r2scan": {"lattice_angstrom": [[9.228, 5.328, 0.0], [-9.228, 5.328, 0.0], [0.0, 0.0, 44.852]], "sites_fractional": [["Si", 0.0019, 0.5034, 0.6108], ["Si", 0.1643, 0.8368, 0.6103], ["Si", 0.0009, 0.0015, 0.6093], ["Si", 0.1691, 0.3386, 0.6103], ["Si", 0.3379, 0.6655, 0.6101], ["Si", 0.3286, 0.1615, 0.6123], ["Si", 0.4972, 0.4968, 0.6102], ["Si", 0.6748, 0.8353, 0.6114], ["Si", 0.4955, 0.9921, 0.6116], ["Si", 0.6588, 0.3312, 0.6131], ["Si", 0.833, 0.6661, 0.6108], ["Si", 0.8349, 0.1662, 0.6112], ["C", 0.1699, 0.67, 0.5975], ["C", 0.3339, 0.9996, 0.5968], ["C", 0.1675, 0.1694, 0.5972], ["C", 0.3348, 0.5005, 0.5957], ["C", 0.505, 0.8325, 0.5973], ["C", 0.4956, 0.3299, 0.5972], ["C", 0.6655, 0.6648, 0.5975], ["C", 0.8346, 0.0017, 0.5961], ["C", 0.6647, 0.1652, 0.5996], ["C", 0.8308, 0.4975, 0.5983], ["C", 0.9974, 0.8328, 0.5959], ["C", 0.9996, 0.3345, 0.5971], ["Si", 0.1675, 0.6676, 0.555], ["Si", 0.3336, 0.0002, 0.555], ["Si", 0.1672, 0.1675, 0.5549], ["Si", 0.3337, 0.5, 0.5542], ["Si", 0.5013, 0.8332, 0.555], ["Si", 0.4988, 0.3321, 0.5551], ["Si", 0.6663, 0.6664, 0.555], ["Si", 0.8334, 0.0002, 0.5545], ["Si", 0.666, 0.1665, 0.5558], ["Si", 0.8324, 0.4991, 0.5554], ["Si", 0.9993, 0.833, 0.5544], ["Si", 0.9997, 0.3332, 0.5549], ["C", 0.1667, 0.5, 0.5409], ["C", 0.3333, 0.8333, 0.5409], ["C", 0.1667, 1.0, 0.5409], ["C", 0.3333, 0.3333, 0.5409], ["C", 0.5, 0.6667, 0.5409], ["C", 0.5, 0.1667, 0.5409], ["C", 0.6667, 0.5, 0.5409], ["C", 0.8333, 0.8333, 0.5409], ["C", 0.6667, 1.0, 0.5409], ["C", 0.8333, 0.3333, 0.5409], ["C", 0.0, 0.6667, 0.5409], ["C", 0.0, 0.1667, 0.5409], ["Si", 0.1667, 0.5, 0.4987], ["Si", 0.3333, 0.8333, 0.4987], ["Si", 0.1667, 1.0, 0.4987], ["Si", 0.3333, 0.3333, 0.4987], ["Si", 0.5, 0.6667, 0.4987], ["Si", 0.5, 0.1667, 0.4987], ["Si", 0.6667, 0.5, 0.4987], ["Si", 0.8333, 0.8333, 0.4987], ["Si", 0.6667, 1.0, 0.4987], ["Si", 0.8333, 0.3333, 0.4987], ["Si", 0.0, 0.6667, 0.4987], ["Si", 0.0, 0.1667, 0.4987], ["C", 0.1667, 0.6667, 0.4847], ["C", 0.3333, 0.0, 0.4847], ["C", 0.1667, 0.1667, 0.4847], ["C", 0.3333, 0.5, 0.4847], ["C", 0.5, 0.8333, 0.4847], ["C", 0.5, 0.3333, 0.4847], ["C", 0.6667, 0.6667, 0.4847], ["C", 0.8333, 0.0, 0.4847], ["C", 0.6667, 0.1667, 0.4847], ["C", 0.8333, 0.5, 0.4847], ["C", 0.0, 0.8333, 0.4847], ["C", 0.0, 0.3333, 0.4847], ["Si", 0.1667, 0.6667, 0.4426], ["Si", 0.3333, 0.0, 0.4426], ["Si", 0.1667, 0.1667, 0.4426], ["Si", 0.3333, 0.5, 0.4426], ["Si", 0.5, 0.8333, 0.4426], ["Si", 0.5, 0.3333, 0.4426], ["Si", 0.6667, 0.6667, 0.4426], ["Si", 0.8333, 0.0, 0.4426], ["Si", 0.6667, 0.1667, 0.4426], ["Si", 0.8333, 0.5, 0.4426], ["Si", 0.0, 0.8333, 0.4426], ["Si", 0.0, 0.3333, 0.4426], ["C", 1.0, 0.5, 0.4287], ["C", 0.1667, 0.8333, 0.4287], ["C", 0.0, 0.0, 0.4287], ["C", 0.1667, 0.3333, 0.4287], ["C", 0.3333, 0.6667, 0.4287], ["C", 0.3333, 0.1667, 0.4287], ["C", 0.5, 0.5, 0.4287], ["C", 0.6667, 0.8333, 0.4287], ["C", 0.5, 1.0, 0.4287], ["C", 0.6667, 0.3333, 0.4287], ["C", 0.8333, 0.6667, 0.4287], ["C", 0.8333, 0.1667, 0.4287], ["Si", 1.0, 0.5, 0.3864], ["Si", 0.1667, 0.8333, 0.3864], ["Si", 0.0, 0.0, 0.3864], ["Si", 0.1667, 0.3333, 0.3864], ["Si", 0.3333, 0.6667, 0.3864], ["Si", 0.3333, 0.1667, 0.3864], ["Si", 0.5, 0.5, 0.3864], ["Si", 0.6667, 0.8333, 0.3864], ["Si", 0.5, 1.0, 0.3864], ["Si", 0.6667, 0.3333, 0.3864], ["Si", 0.8333, 0.6667, 0.3864], ["Si", 0.8333, 0.1667, 0.3864], ["C", 0.1667, 0.6667, 0.3724], ["C", 0.3333, 0.0, 0.3724], ["C", 0.1667, 0.1667, 0.3724], ["C", 0.3333, 0.5, 0.3724], ["C", 0.5, 0.8333, 0.3724], ["C", 0.5, 0.3333, 0.3724], ["C", 0.6667, 0.6667, 0.3724], ["C", 0.8333, 0.0, 0.3724], ["C", 0.6667, 0.1667, 0.3724], ["C", 0.8333, 0.5, 0.3724], ["C", 0.0, 0.8333, 0.3724], ["C", 0.0, 0.3333, 0.3724], ["H", 0.1667, 0.6667, 0.3485], ["H", 0.3333, 0.0, 0.3485], ["H", 0.1667, 0.1667, 0.3485], ["H", 0.3333, 0.5, 0.3485], ["H", 0.5, 0.8333, 0.3485], ["H", 0.5, 0.3333, 0.3485], ["H", 0.6667, 0.6667, 0.3485], ["H", 0.8333, 0.0, 0.3485], ["H", 0.6667, 0.1667, 0.3485], ["H", 0.8333, 0.5, 0.3485], ["H", 0.0, 0.8333, 0.3485], ["H", 0.0, 0.3333, 0.3485], ["Si", 0.0048, 0.5055, 0.9998], ["Si", 0.1696, 0.8337, 0.0004], ["Si", 0.9996, 0.0005, 0.0005], ["Si", 0.1638, 0.3298, 0.9985], ["Si", 0.3329, 0.6662, 0.0017], ["Si", 0.3321, 0.1615, 0.0023], ["Si", 0.4953, 0.4966, 0.9986], ["Si", 0.6656, 0.8321, 0.9972], ["Si", 0.4958, 0.9976, 0.0015], ["Si", 0.6683, 0.3359, 0.9988], ["Si", 0.8315, 0.6643, 0.0009], ["Si", 0.8359, 0.168, 0.9997], ["C", 0.1676, 0.6684, 0.0153], ["C", 0.3319, 0.9974, 0.0161], ["C", 0.1664, 0.1666, 0.0142], ["C", 0.3303, 0.4967, 0.0134], ["C", 0.5019, 0.8332, 0.0138], ["C", 0.5002, 0.3326, 0.0134], ["C", 0.6638, 0.6652, 0.0129], ["C", 0.8314, 0.9988, 0.0135], ["C", 0.6672, 0.1672, 0.0126], ["C", 0.8349, 0.4996, 0.014], ["C", 0.0004, 0.8331, 0.0131], ["C", 0.001, 0.3353, 0.0132], ["Si", 0.1666, 0.6671, 0.0566], ["Si", 0.3327, 0.9989, 0.0571], ["Si", 0.1665, 0.1671, 0.0562], ["Si", 0.3323, 0.4986, 0.0557], ["Si", 0.501, 0.8333, 0.0559], ["Si", 0.5005, 0.3337, 0.0558], ["Si", 0.6655, 0.6665, 0.0554], ["Si", 0.8322, 0.9992, 0.0557], ["Si", 0.6671, 0.1671, 0.0556], ["Si", 0.8336, 0.4995, 0.056], ["Si", 0.0003, 0.8334, 0.0558], ["Si", 0.0005, 0.3339, 0.0557], ["C", 0.1667, 0.5, 0.07], ["C", 0.3333, 0.8333, 0.07], ["C", 0.1667, 1.0, 0.07], ["C", 0.3333, 0.3333, 0.07], ["C", 0.5, 0.6667, 0.07], ["C", 0.5, 0.1667, 0.07], ["C", 0.6667, 0.5, 0.07], ["C", 0.8333, 0.8333, 0.07], ["C", 0.6667, 1.0, 0.07], ["C", 0.8333, 0.3333, 0.07], ["C", 0.0, 0.6667, 0.07], ["C", 0.0, 0.1667, 0.07], ["Si", 0.1667, 0.5, 0.1123], ["Si", 0.3333, 0.8333, 0.1123], ["Si", 0.1667, 1.0, 0.1123], ["Si", 0.3333, 0.3333, 0.1123], ["Si", 0.5, 0.6667, 0.1123], ["Si", 0.5, 0.1667, 0.1123], ["Si", 0.6667, 0.5, 0.1123], ["Si", 0.8333, 0.8333, 0.1123], ["Si", 0.6667, 1.0, 0.1123], ["Si", 0.8333, 0.3333, 0.1123], ["Si", 0.0, 0.6667, 0.1123], ["Si", 0.0, 0.1667, 0.1123], ["C", 0.1667, 0.6667, 0.1263], ["C", 0.3333, 0.0, 0.1263], ["C", 0.1667, 0.1667, 0.1263], ["C", 0.3333, 0.5, 0.1263], ["C", 0.5, 0.8333, 0.1263], ["C", 0.5, 0.3333, 0.1263], ["C", 0.6667, 0.6667, 0.1263], ["C", 0.8333, 0.0, 0.1263], ["C", 0.6667, 0.1667, 0.1263], ["C", 0.8333, 0.5, 0.1263], ["C", 0.0, 0.8333, 0.1263], ["C", 0.0, 0.3333, 0.1263], ["Si", 0.1667, 0.6667, 0.1684], ["Si", 0.3333, 0.0, 0.1684], ["Si", 0.1667, 0.1667, 0.1684], ["Si", 0.3333, 0.5, 0.1684], ["Si", 0.5, 0.8333, 0.1684], ["Si", 0.5, 0.3333, 0.1684], ["Si", 0.6667, 0.6667, 0.1684], ["Si", 0.8333, 0.0, 0.1684], ["Si", 0.6667, 0.1667, 0.1684], ["Si", 0.8333, 0.5, 0.1684], ["Si", 0.0, 0.8333, 0.1684], ["Si", 0.0, 0.3333, 0.1684], ["C", 1.0, 0.5, 0.1823], ["C", 0.1667, 0.8333, 0.1823], ["C", 0.0, 0.0, 0.1823], ["C", 0.1667, 0.3333, 0.1823], ["C", 0.3333, 0.6667, 0.1823], ["C", 0.3333, 0.1667, 0.1823], ["C", 0.5, 0.5, 0.1823], ["C", 0.6667, 0.8333, 0.1823], ["C", 0.5, 1.0, 0.1823], ["C", 0.6667, 0.3333, 0.1823], ["C", 0.8333, 0.6667, 0.1823], ["C", 0.8333, 0.1667, 0.1823], ["Si", 1.0, 0.5, 0.2245], ["Si", 0.1667, 0.8333, 0.2245], ["Si", 0.0, 0.0, 0.2245], ["Si", 0.1667, 0.3333, 0.2245], ["Si", 0.3333, 0.6667, 0.2245], ["Si", 0.3333, 0.1667, 0.2245], ["Si", 0.5, 0.5, 0.2245], ["Si", 0.6667, 0.8333, 0.2245], ["Si", 0.5, 1.0, 0.2245], ["Si", 0.6667, 0.3333, 0.2245], ["Si", 0.8333, 0.6667, 0.2245], ["Si", 0.8333, 0.1667, 0.2245], ["C", 0.1667, 0.6667, 0.2386], ["C", 0.3333, 0.0, 0.2386], ["C", 0.1667, 0.1667, 0.2386], ["C", 0.3333, 0.5, 0.2386], ["C", 0.5, 0.8333, 0.2386], ["C", 0.5, 0.3333, 0.2386], ["C", 0.6667, 0.6667, 0.2386], ["C", 0.8333, 0.0, 0.2386], ["C", 0.6667, 0.1667, 0.2386], ["C", 0.8333, 0.5, 0.2386], ["C", 0.0, 0.8333, 0.2386], ["C", 0.0, 0.3333, 0.2386], ["H", 0.1667, 0.6667, 0.2625], ["H", 0.3333, 0.0, 0.2625], ["H", 0.1667, 0.1667, 0.2625], ["H", 0.3333, 0.5, 0.2625], ["H", 0.5, 0.8333, 0.2625], ["H", 0.5, 0.3333, 0.2625], ["H", 0.6667, 0.6667, 0.2625], ["H", 0.8333, 0.0, 0.2625], ["H", 0.6667, 0.1667, 0.2625], ["H", 0.8333, 0.5, 0.2625], ["H", 0.0, 0.8333, 0.2625], ["H", 0.0, 0.3333, 0.2625], ["Be", 0.8662, 0.0164, 0.6599], ["O", 0.1033, 0.9572, 0.6955], ["O", 0.0935, 0.5881, 0.7829], ["La", 0.0569, 0.1382, 0.8692], ["Be", 0.4081, 0.9838, 0.809], ["O", 0.4575, 0.9611, 0.734], ["O", 0.2896, 0.8982, 0.7855], ["O", 0.8536, 0.1726, 0.9628], ["O", 0.8433, 0.5784, 0.7761], ["O", 0.479, 0.4747, 0.9005], ["La", 0.8719, 0.83, 0.9264], ["Be", 0.4115, 0.2533, 0.736], ["O", 0.0137, 0.66, 0.8286], ["O", 0.9632, 0.1243, 0.9152], ["Be", 0.7445, 0.5061, 0.9472], ["O", 0.3474, 0.4935, 0.6966], ["Be", 0.2249, 0.5028, 0.8631], ["O", 0.1825, 0.3765, 0.6465], ["Be", 0.9384, 0.555, 0.8007], ["O", 0.4749, 0.9968, 0.9654], ["O", 0.0016, 0.9805, 0.7435], ["O", 0.8902, 0.1993, 0.8492], ["La", 0.7944, 0.8688, 0.7773], ["Be", 0.3434, 0.5022, 0.6624], ["O", 0.5606, 0.3079, 0.7522], ["Be", 0.9873, 0.1468, 0.9504], ["O", 0.8494, 0.1525, 0.6476], ["La", 0.2697, 0.8529, 0.8842], ["O", 0.4382, 0.9831, 0.8423], ["O", 0.68, 0.3529, 0.962], ["Be", 0.1891, 0.6835, 0.952], ["O", 0.9417, 0.5067, 0.727], ["Be", 0.0218, 0.4249, 0.7187], ["O", 0.6316, 0.8603, 0.7176], ["La", 0.5696, 0.8133, 0.8492], ["Be", 0.9594, 0.3258, 0.8231], ["O", 0.1446, 0.3038, 0.9611], ["O", 0.2908, 0.7956, 0.6904], ["O", 0.3082, 0.5613, 0.7889], ["Be", 0.186, 0.7614, 0.7678], ["O", 0.5393, 0.834, 0.7754], ["O", 0.9632, 0.5317, 0.8804], ["O", 0.6729, 0.7005, 0.8138], ["Be", 0.9532, 0.9549, 0.7082], ["O", 0.2889, 0.6977, 0.747], ["O", 0.9999, 0.3463, 0.69], ["Be", 0.2529, 0.4106, 0.7229], ["O", 0.7579, 0.5459, 0.9142], ["O", 0.5411, 0.0914, 0.7883], ["O", 0.3543, 0.6611, 0.6471], ["Be", 0.7486, 0.03, 0.7153], ["O", 0.8256, 0.6535, 0.9645], ["Be", 0.8626, 0.1983, 0.6835], ["O", 0.0158, 0.5094, 0.6472], ["O", 0.5413, 0.8973, 0.8974], ["Be", 0.0651, 0.4067, 0.6604], ["O", 0.6626, 0.8298, 0.9601], ["Be", 0.1487, 0.003, 0.6612], ["Be", 0.185, 0.542, 0.7609], ["Be", 0.1357, 0.9552, 0.7323], ["O", 0.7203, 0.1556, 0.7018], ["O", 0.5871, 0.6008, 0.7337], ["La", 0.6444, 0.0931, 0.9285], ["O", 0.0311, 0.5343, 0.9634], ["Be", 0.5746, 0.9161, 0.7434], ["La", 0.6641, 0.2287, 0.8472], ["Be", 0.3947, 0.0195, 0.7607], ["O", 0.815, 0.7793, 0.698], ["O", 0.6929, 0.4718, 0.862], ["O", 0.1074, 0.4738, 0.8364], ["O", 0.003, 0.0048, 0.6462], ["Be", 0.3343, 0.0006, 0.9511], ["O", 0.8487, 0.3831, 0.8128], ["Be", 0.0167, 0.5492, 0.8492], ["La", 0.154, 0.194, 0.7782], ["La", 0.7582, 0.2962, 0.7598], ["O", 0.0875, 0.7807, 0.7425], ["O", 0.4795, 0.4835, 0.6474], ["O", 0.9528, 0.997, 0.8205], ["La", 0.5366, 0.4773, 0.784], ["O", 0.3216, 0.6672, 0.9657], ["La", 0.4566, 0.6704, 0.9235], ["Be", 0.792, 0.4609, 0.8888], ["O", 0.1833, 0.385, 0.8868], ["Be", 0.9532, 0.624, 0.7503], ["O", 0.3255, 0.1348, 0.9663], ["O", 0.1262, 0.4093, 0.7403], ["Be", 0.374, 0.8016, 0.6627], ["O", 0.6976, 0.7294, 0.8846], ["O", 0.4728, 0.9571, 0.6478], ["O", 0.0339, 0.9054, 0.8836], ["Be", 0.3953, 0.7044, 0.7717], ["O", 0.3396, 0.3528, 0.7412], ["O", 0.3482, 0.2902, 0.806], ["Be", 0.6276, 0.005, 0.7862], ["O", 0.7434, 0.2894, 0.8962], ["O", 0.3069, 0.1388, 0.6488], ["Be", 0.779, 0.761, 0.6644], ["Be", 0.6672, 0.7379, 0.715], ["O", 0.4888, 0.3403, 0.6976], ["O", 0.8854, 0.0527, 0.6949], ["Be", 0.638, 0.544, 0.8896], ["Be", 0.526, 0.3812, 0.6647], ["O", 0.2127, 0.6666, 0.9177], ["La", 0.8659, 0.7348, 0.8472], ["O", 0.7141, 0.0054, 0.8133], ["O", 0.8312, 0.6705, 0.6474], ["O", 0.3671, 0.0437, 0.9164], ["La", 0.3421, 0.29, 0.9289], ["O", 0.718, 0.8509, 0.648], ["O", 0.4783, 0.4854, 0.9622], ["O", 0.7329, 0.0556, 0.7543], ["O", 0.981, 0.2394, 0.7973], ["O", 0.1511, 0.8543, 0.6461], ["Be", 0.3409, 0.8098, 0.7219], ["Be", 0.4682, 0.4676, 0.7145], ["La", 0.0199, 0.6974, 0.6858], ["La", 0.4895, 0.112, 0.6891], ["O", 0.1916, 0.8363, 0.9632], ["O", 0.3045, 0.0827, 0.7413], ["O", 0.9954, 0.0108, 0.964], ["Be", 0.8799, 0.1029, 0.8193], ["Be", 0.183, 0.555, 0.8074], ["O", 0.3415, 0.6598, 0.8624], ["La", 0.0149, 0.4077, 0.9183], ["O", 0.6243, 0.326, 0.6492]]}, "definitions": "The barrier for holes is the channel's valence edge less the insulator's, and that for electrons is the insulator's conduction edge less the channel's. By our own rule, the glass's valence edge passes over one filled level for every 20 anions, which in oxides usually puts it 0.2 to 0.7 eV under the highest, and with nitrogen can put it further. Its conduction edge passes over up to as many empty levels that are spread over fewer than ten atoms.", "run_times": ["r²SCAN and HSE06 on the channel's crystal (8 atoms): 8 s on 16 vCPUs (Intel Xeon).", "melt, quench and vibrations of the glass with PET-MAD, 6 runs (129 atoms): 2,774 to 3,009 s each on 4 vCPUs (AMD EPYC).", "r²SCAN relaxation of the glass in the DFT code, 6 runs (129 atoms): 213 to 464 s each on 16 vCPUs (AMD EPYC, Intel Xeon).", "levels of the glass in the DFT code, once with HSE06 and twice with dielectric-dependent PBE0, 6 runs (129 atoms): 229 to 921 s each on 16 vCPUs (AMD EPYC, Intel Xeon).", "melt and quench of the insulator on the channel with PET-MAD, 10 runs (294 atoms): 1,230 to 1,752 s each on 16 vCPUs (AMD EPYC, Intel Xeon).", "r²SCAN relaxation of the stack in the DFT code, 10 runs (390 atoms): 127 to 499 s each on 16 vCPUs (AMD EPYC, Intel Xeon)."]}